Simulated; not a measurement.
{"formula": "Fe13Co2", "space_group": "C2/m", "property": "plasma frequency and Fermi velocity", "method": {"name": "r²SCAN", "program": "The DFT code and BoltzTraP2 26.3.1", "known_error": "In our tests on 28 metals, its plasma frequencies missed the measured ones by 13% in the median and were mostly too high, most of all in the magnets Fe and FeSn, at 1.7 and 2.6 times the measured."}, "notes": ["The sums over the Fermi surface are at 300 K, without spin–orbit coupling. The plasma frequency is Drude's, unscreened. All electrons are taken to have one mean free path λ, which isn't calculated. Correlations that make electrons heavier are left out.", "These are the figures of the magnetic order that is given, and can change much with that order.", "The remaining notes are on the crystal's structure and ground state.", "r²SCAN puts the magnetic metals Cr, Fe and Co too low in energy beside many of their compounds, so one that has been made can seem unstable, most of all where that element is among its competing phases.", "r²SCAN can give a metal moments that are too large, or that the real one lacks, and can choose the wrong order."], "caution": "Some of these results are doubtful; see the notes after them.", "structure": {"cell": {"a": 12.072, "b": 4.029, "c": 7.426, "beta": 105.92}, "sites": [["Fe", "2a", 0, 0, 0], ["Fe", "4i", 0.0681, 0, 0.3991], ["Fe", "4i", 0.1313, 0, 0.7981], ["Fe", "4i", 0.2677, 0, 0.6049], ["Fe", "4i", 0.3318, 0, 0.999], ["Fe", "4i", 0.3981, 0, 0.3991], ["Fe", "4i", 0.469, 0, 0.8014], ["Co", "4i", 0.1998, 0, 0.1993]], "relaxed_in": "r²SCAN", "starting_structure": "a calculated one from the Alexandria database"}, "values": {"plasma_frequency_eV": 5.79, "rms_fermi_velocity_1e5_m_per_s": 4.56, "resistivity_times_mean_free_path_1e-16_ohm_m2": 9.53, "lowest_plasma_frequency_eV": 5.61, "highest_plasma_frequency_eV": 5.98, "resistivity_times_mean_free_path_along_best_axis_1e-16_ohm_m2": 8.88, "resistivity_times_mean_free_path_along_worst_axis_1e-16_ohm_m2": 10.8, "spin_polarisation_of_current_percent": 64}, "ground_state": {"method": "r²SCAN", "program": "dft", "energy_above_hull_meV_per_atom": 7, "magnetic_order": "ferromagnetic"}, "notes_on_the_results": {"notes": ["The plasma frequency is 5.98 eV at 22° from c, 5.77 along b and 5.61 at 2° from [101], with a root mean square of 5.79.", "The resistivity times λ is 8.88 × 10⁻¹⁶ Ω m² at 17° from [10−1], 9.10 along b and 10.8 at 11° from [101], with a harmonic mean of 9.53.", "The mean plasma frequency is 5.24 eV for the majority spin and 2.46 eV for the minority spin, which add in squares. In these sums the two spins have 0.13 and 0.59 states per eV and atom, with root-mean-square velocities of 9.81 and 2.13 × 10⁵ m/s. With one relaxation time, the current's spin polarisation is 64%, in favour of the majority spin.", "A check of the slopes at some points suggests that the interpolation makes the plasma frequency about 3% too low."]}, "run_times": {"this_property": ["r²SCAN single point with band energies, 117 runs (15 atoms, 576 k-points, spin-polarised): from 47 s (bands at 174 k-points) to 2.4 min (bands at 255 k-points) on 16 vCPUs, summing to 2.5 h.", "BoltzTraP2, band interpolation and Boltzmann transport, 4 runs (15 atoms): from 22 s (18 bands, 137 irreducible k-points) to 48 s (19 bands, 2,393 irreducible k-points) on 4 vCPUs (AMD EPYC), summing to 2.1 min.", "BoltzTraP2, band interpolation and Boltzmann transport, 2 runs (15 atoms, 19 bands): 2.5 min (7,050 irreducible k-points) and 15 min (15,806 irreducible k-points) on 32 vCPUs.", "Together these used 48 vCPU-hours."]}}